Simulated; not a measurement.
{"formula": "In4SnS4", "space_group": "Pa-3", "property": "refractive index and optical absorption", "method": {"name": "r²SCAN+rVV10 by independent particles, moved to HSE06's gap, without excitons, local fields, phonons or spin–orbit coupling", "program": "dft", "known_error": "In our tests on 54 crystals with direct gaps over 1.2 eV, it missed the refractive index measured below the gap by 3% on average, while Abbe numbers were about a quarter too high, and absorption near the edge was often only half the measured."}, "notes": ["The onsets share the error of HSE06's gap. In our tests on 150 semiconductors to which it gave 1 to 4 eV, HSE06 missed the measured gap by 0.3 eV on average, and was up to about 1 eV too narrow in ionic ones.", "The remaining notes are on the crystal's structure and ground state.", "The gap in r²SCAN+rVV10 is typically 20 to 30% too narrow, by our tests."], "caution": "Some of these results are doubtful; see the notes after them.", "structure": {"cell": {"a": 12.416}, "sites": [["In", "8c", 0.2287, 0.2287, 0.2287], ["In", "24d", 0.0267, 0.5676, 0.7304], ["Sn", "8c", 0.0995, 0.0995, 0.0995], ["S", "8c", 0.4248, 0.4248, 0.4248], ["S", "24d", 0.073, 0.741, 0.176]], "relaxed_in": "r²SCAN+rVV10", "starting_structure": "a calculated one from the Materials Project"}, "values": {"refractive_index_at_long_wavelengths": 2.74, "electronic_permittivity": 7.52, "refractive_index_at_589_nm": 3.11, "abbe_number": null, "onset_of_direct_absorption_at_1_per_μm_eV": 2.21, "onset_above_band_gap_eV": 0.02, "onset_of_direct_absorption_at_10_per_μm_eV": 2.96, "direct_absorption_at_589_nm_per_μm": 0, "efficiency_of_an_ideal_solar_cell_0.5_μm_thick_by_direct_absorption_percent": 17.8}, "ground_state": {"method": "r²SCAN+rVV10", "program": "dft", "energy_above_hull_meV_per_atom": 0, "magnetic_order": "none"}, "notes_on_the_results": {"notes": ["Every transition is moved up by 0.41 eV, which makes the least direct gap 2.19 eV, as in HSE06. That is also its band gap.", "The transition across r²SCAN+rVV10's least direct gap, at Γ, is allowed: its Kane energy 2|p|²/m is 8.86 eV, as a mean over polarisations. That is summed over the 3 transitions within about 0.03 eV of the lowest.", "Up to 9 eV, the mean ε₂, smoothed by 0.1 eV, has peaks of 13 at 3.8 eV and 11 at 5.1 eV.", "The index rises by 0.3099 from 656 to 486 nm, for an Abbe number of 6.8, which doesn't count, since the crystal absorbs at or near those wavelengths.", "Sunlight (AM1.5G) offers 10.7 mA/cm² above the band gap of 2.19 eV, of which a film 500 nm thick on a mirror, with no reflection at its front, absorbs 10.2. With only the radiative loss of a perfect absorber with that gap, a film's efficiency would be 17.8%.", "Spin–orbit coupling, which is left out, narrows the least direct gap by 0.06 eV, and may move the onsets by as much."]}, "run_times": {"this_property": ["HSE06 single point (72 atoms, 4 k-points): 42 s on 32 vCPUs (AMD EPYC).", "r²SCAN+rVV10 single point with independent-particle optics (72 atoms, 3×3×3 k-mesh, 701 bands, k·p interpolation between the k-points): 2.2 min on 16 vCPUs (AMD EPYC).", "r²SCAN+rVV10 single point with independent-particle optics (72 atoms, 3×3×3 k-mesh, 1 k-point for the optics, 126 empty bands): 1.7 min on 16 vCPUs (AMD EPYC).", "Together these used 85 vCPU-minutes."]}}